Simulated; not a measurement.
{"formula": "Fe2SnBr6Cl2", "space_group": "P-3", "property": "Bader charges", "method": {"name": "r²SCAN+U+rVV10 (U = 2.5 eV on Fe), with Bader's analysis of the density", "program": "our DFT code", "known_error": "In our tests on over 100 crystals, our DFT code's and VASP's mean charges of an element differed by 0.01 e in the median, and by about 0.3 e at most, in perchlorates, where our DFT code's match a calculation with all the electrons."}, "notes": ["A Bader charge is not an oxidation state: in a salt it's usually smaller, and in an alloy it also counts how the atoms share the space.", "Our own script averages the atoms' charges, and gives any maximum of the density on a bond between two like atoms of a non-metal or metalloid to those atoms.", "The values leave out spin–orbit coupling.", "The remaining notes are on the crystal's structure and ground state.", "In our tests on five chlorides and bromides, the gap in r²SCAN with a U was up to 1.5 eV too narrow.", "r²SCAN+U+rVV10 can choose the wrong magnetic order, or give one to a crystal that really has none."], "values": {"mean_charges_e": {"Fe": 1.47, "Sn": 1.25, "Br": -0.52, "Cl": -0.52}, "mean_basin_volumes_Å3": {"Fe": 12.3, "Sn": 22.9, "Br": 37.8, "Cl": 35.1}}, "structure": {"cell": {"a": 6.802, "c": 9.441}, "sites": [["Fe", "2d", "1/3", "2/3", 0.2691], ["Sn", "1a", 0, 0, 0], ["Br", "6g", -0.0061, 0.3485, 0.1821], ["Cl", "2d", "1/3", "2/3", 0.4959]], "relaxed_in": "r²SCAN+U+rVV10 (U = 2.5 eV on Fe)", "starting_structure": "a calculated one from the Alexandria database"}, "ground_state": {"method": "r²SCAN+U+rVV10", "program": "our DFT code", "energy_above_hull_meV_per_atom": 173, "magnetic_order": "antiferromagnetic"}, "notes_on_the_results": {"notes": ["The basins leave out 9% of the cell, where the density is under 0.001 electrons per bohr³."]}, "run_times": {"this_property": ["Our DFT code, r²SCAN+U+rVV10 single point with Bader charges (11 atoms, 150 k-points, spin-polarised): 52 s on 16 vCPUs (Intel Xeon)."]}}